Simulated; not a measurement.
{"formula": "K2SrP4O12", "space_group": "I-4", "property": "point defect", "of": {"defect": "N on O's site", "site": ["O", "8g", 0.0535, 0.8045, 0.5651]}, "method": {"name": "r²SCAN supercell at one k-point, searched from several starting structures in PBEsol, corrected for its size, and set against HSE06's band edges", "program": "VASP 6.6.1, with our DFT code for the band edges and the permittivity, and pydefect 0.10.1 for the correction", "known_error": "Twenty-four acceptors' levels were 0.26 eV from measured ones on average, and mostly too deep; formation energies were 0.5 eV off for Schottky and Frenkel pairs, nearly all in halides, and a like calculation of neutral oxygen vacancies was 0.8 eV off."}, "notes": ["The remaining notes are on the crystal's structure and ground state.", "The gap in r²SCAN is typically 20 to 30% too narrow, by our tests."], "caution": "Some of these results are doubtful; see the notes after them.", "values": {"host_band_gap_eV": 7.64, "stable_charges": [1, 0, -1], "transition_levels": [{"charges": "+1/0", "above_valence_band_eV": 0.58, "below_conduction_band_eV": 7.07}, {"charges": "0/-1", "above_valence_band_eV": 2.86, "below_conduction_band_eV": 4.78}], "formation_energy_with_fermi_level_at_valence_band_top_eV": {"+1": 1.61, "0": 2.19, "-1": 5.05}, "formation_energy_with_fermi_level_in_mid_gap_eV": 1.23, "growth_for_these_energies": {"favours_the_defect": "most", "chemical_potentials_from_elements_at_0_K_eV": {"N": -1.03, "O": -3.3}, "in_equilibrium_with": ["N₂ gas at 1000 K and 1 bar", "elemental P", "solid KPO₃ from the Materials Project", "solid Sr₂P₂O₇ from the Materials Project"]}, "unpaired_electrons": {"+1": 0, "0": 1, "-1": 0}, "capture_of_a_carrier": {"charge_before": 0, "captures": "electron", "zero_phonon_line_eV": 4.78, "relaxation_energy_eV": 1.53, "mean_phonon_energy_meV": 84, "huang_rhys_factor": 18.2, "classical_barrier_to_nonradiative_capture_eV": 1.73, "emission_peak_if_radiative_eV": 3.25, "emission_width_at_300_K_eV": 0.88}}, "structure": {"cell": {"a": 7.441, "c": 10.164}, "sites": [["K", "4e", 0, 0, 0.1737], ["Sr", "2c", 0, 0.5, 0.25], ["P", "8g", 0.1586, 0.2193, 0.5338], ["O", "8g", 0.0535, 0.8045, 0.5651], ["O", "8g", 0.1134, 0.6926, 0.0415], ["O", "8g", 0.1887, 0.7521, 0.3369]], "relaxed_in": "r²SCAN", "starting_structure": "a measured one from the Crystallography Open Database"}, "ground_state": {"method": "r²SCAN", "program": "our DFT code", "energy_above_hull_meV_per_atom": 0, "magnetic_order": "none"}, "notes_on_the_results": {"notes": ["Charges from +1 to −1 were calculated, in a supercell of 76 atoms whose images lie 10.5 Å apart. There, at one k-point, VASP relaxed nine defect structures with PBEsol, and then, with r²SCAN, the best at each charge that the defect held. A relaxation stops, often at its first step in the second functional, once it is predicted to gain under 4 meV more in the first or 8 meV in the second, and that gain is counted. One that runs out of steps may have up to 50 meV left. The size correction (after Kumagai and Oba) uses a static permittivity of 5.5 to 6.1 by axis. Of three sites it is on the one that is lowest at a charge of −1, by 1.65 and 1.66 eV in PBEsol. Its other charges were started only there, and on another site its levels may differ.", "Aligned by the mean electrostatic potential, HSE06's valence-band top lies 0.84 eV below r²SCAN's, and its conduction-band bottom 0.27 eV above r²SCAN's, whose gap is 6.53 eV with the supercell's settings. Unless it is said below, a deep level stays put while those edges move, so its depth changes by that edge's shift.", "At a charge of −1, it has 2 P at 1.58 Å, where O had 2 P at 1.62 Å. At a charge of 0, with one unpaired electron and 59% of the atoms' spin on one N, it has 2 P at 1.64 Å, where O had 2 P at 1.62 Å, and lies 0.3 Å off the site. At a charge of +1, it has 2 P at 1.65 Å, where O had 2 P at 1.62 Å, and lies 0.5 Å off the site.", "At a charge of 0 the defect can capture an electron from the conduction-band bottom, which frees 4.78 eV. The atoms then move, by 3.3 amu^½ Å in mass-weighted distance, and give 1.53 eV to phonons, so the emission peaks at 3.25 eV. Of that relaxation, 0.48 eV is the correction for the cell's size, mostly for the ions' polarisation beyond it. The motion and its forces are only those within the cell. By the forces that set off that motion, the phonons' mean energy is 84 meV, and so the Huang–Rhys factor is 18. That makes the band 0.84 eV wide at half its height in the cold, and 0.88 eV at 300 K. The two states' parabolas cross 1.7 eV up, which is the classical barrier to capture without light. Any error in HSE06's gap passes into these energies. Stiff modes rule the phonons' mean energy, so the Huang–Rhys factor is a lower bound. The electron is taken from its band's edge, though by this method it first traps itself in this crystal, by 1.46 eV, which would lower the zero-phonon line by as much. In our tests in GaN, this method's emission peaks were 0.15 to 0.9 eV too low.", "N₂ and O₂ are taken as no richer than at 1000 K and 1 bar, and all else is at 0 K. With the Fermi level less than 2.59 eV below the conduction-band bottom its energy is below zero, so it would form until it had pushed the Fermi level back.", "The level (+1/0) lies inside r²SCAN's own valence band, and would leave the gap if it moved with that edge to HSE06's. By this method, the last hole at a charge of +1 is bound hardly more deeply, if at all, than one that traps itself in the perfect crystal, which gains 1.27 eV with its self-interaction avoided. So it may belong or pass to the host, and that charge may not be stable. Only the nearest neighbours are listed, so longer bonds may be left out. HSE06 often makes so wide a gap too narrow, by a few tenths of an eV or, in the widest, by over 2 eV, so levels may lie further from one edge or both than is given, and one just inside the true gap may be missed. The edges' error also passes into the formation energies of charged states, and of those with a shallow or localised carrier."]}, "run_times": {"this_property": ["Our DFT code, r²SCAN single point (19 atoms, 45 k-points): 7 s on 4 vCPUs (Intel Xeon).", "Our DFT code, HSE06 single point with band energies (19 atoms, 16 k-points, bands at 1 k-point): 42 s on 16 vCPUs (Intel Xeon).", "Our DFT code, r²SCAN single point with band energies (19 atoms, 4×4×4 k-mesh, bands at 4 k-points): 13 s on 4 vCPUs (Intel Xeon).", "Our DFT code, r²SCAN DFPT Γ-point phonons, permittivity and Born charges with their ground state (19 atoms, 45 k-points): 7.2 min on 16 vCPUs (Intel Xeon).", "pydefect, finite-size charge corrections, 10 runs: 2 to 4 s each on 4 vCPUs (AMD EPYC), summing to 27 s.", "Its runs, timed or not, include those on the perfect crystal, and any on an element, but not those behind its hull of competing phases."]}}